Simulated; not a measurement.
{"series": "Mg on Hf's site in monoclinic HfO2, at each charge, as a scatterer of heat", "what_changes": "the charge", "about": "These values are gathered from the members' own records, and the series may have further members that aren't given here. A pair of members is compared in the methods that have both. The methods disagree on it if two put it in opposite orders, each by more than any stated margin, and it's otherwise too close to tell if one is within that margin. Signs are counted likewise. A percentage is null where the mean size is within the margin. Agreement between methods doesn't show that they're right.", "quantities": [{"quantity": "the thermal resistivity that 1e20 defects per cm³ add at 300 K, in m K/kW", "methods_and_checks": ["Each value is from VASP's force constants in that method, our T-matrix for one defect, and phono3py's Boltzmann equation, with our own sum over the three lowest branches. HSE06 and PBEsol take part of their force constants from r²SCAN, so the three aren't independent. Scattering by free carriers is left out, and for dopants that give them the measured added resistivity is typically four times r²SCAN's. For other impurities r²SCAN's is typically off by a factor of 1.6, either way. Both missed our pass mark of 1.5. Defects nearly always lower the conductivity, so the tally of signs says little here."], "members": [{"member": "a charge of +1", "note": "It's rough in r²SCAN and PBEsol, for a reason that its own record gives.", "r²SCAN": 38.3, "HSE06": 32.1, "PBEsol": 46.2}, {"member": "a charge of −2", "r²SCAN": 14.8, "HSE06": 14.6, "PBEsol": 15.2}], "agreement": {"all methods": {"on_each_member's_sign": {"agree": 2, "disagree": 0}, "on_each_pair's_order": {"agree": 1, "disagree": 0}}, "HSE06 against r²SCAN": {"on_each_member's_sign": {"agree": 2, "disagree": 0}, "on_each_pair's_order": {"agree": 1, "disagree": 0}, "mean_difference": -3.2, "mean_absolute_difference_as_percent_of_the_mean_size": 12.1, "mean_absolute_difference_in_changes_between_members_as_percent_of_their_mean_size": 25.5}, "PBEsol against r²SCAN": {"on_each_member's_sign": {"agree": 2, "disagree": 0}, "on_each_pair's_order": {"agree": 1, "disagree": 0}, "mean_difference": 4.15, "mean_absolute_difference_as_percent_of_the_mean_size": 15.6, "mean_absolute_difference_in_changes_between_members_as_percent_of_their_mean_size": 31.9}}}, {"quantity": "the fall in the conductivity, as a mean over directions, at 300 K with 1e20 defects per cm³, in per cent", "methods_and_checks": ["Each value is from VASP's force constants in that method, our T-matrix for one defect, and phono3py's Boltzmann equation, with our own sum over the three lowest branches. HSE06 and PBEsol take part of their force constants from r²SCAN, so the three aren't independent. Scattering by free carriers is left out, and for dopants that give them the measured added resistivity is typically four times r²SCAN's. For other impurities r²SCAN's is typically off by a factor of 1.6, either way. Both missed our pass mark of 1.5. Defects nearly always lower the conductivity, so the tally of signs says little here."], "members": [{"member": "a charge of +1", "note": "It's rough in r²SCAN and PBEsol, for a reason that its own record gives.", "r²SCAN": 33.4, "HSE06": 29.5, "PBEsol": 37.9}, {"member": "a charge of −2", "r²SCAN": 16.2, "HSE06": 16.0, "PBEsol": 16.7}], "agreement": {"margin": 1.0, "all methods": {"on_each_member's_sign": {"agree": 2, "disagree": 0}, "on_each_pair's_order": {"agree": 1, "disagree": 0}}, "HSE06 against r²SCAN": {"on_each_member's_sign": {"agree": 2, "disagree": 0}, "on_each_pair's_order": {"agree": 1, "disagree": 0}, "mean_difference": -2.05, "mean_absolute_difference_as_percent_of_the_mean_size": 8.3, "mean_absolute_difference_in_changes_between_members_as_percent_of_their_mean_size": 21.5}, "PBEsol against r²SCAN": {"on_each_member's_sign": {"agree": 2, "disagree": 0}, "on_each_pair's_order": {"agree": 1, "disagree": 0}, "mean_difference": 2.5, "mean_absolute_difference_as_percent_of_the_mean_size": 10.1, "mean_absolute_difference_in_changes_between_members_as_percent_of_their_mean_size": 23.3}}}, {"quantity": "the guest's mean stiffness against being moved alone, as a change in per cent from that of the atom that it replaces", "methods_and_checks": ["Each value is from VASP's force constants in that method, our T-matrix for one defect, and phono3py's Boltzmann equation, with our own sum over the three lowest branches. HSE06 and PBEsol take part of their force constants from r²SCAN, so the three aren't independent. Scattering by free carriers is left out, and for dopants that give them the measured added resistivity is typically four times r²SCAN's. For other impurities r²SCAN's is typically off by a factor of 1.6, either way. Both missed our pass mark of 1.5."], "members": [{"member": "a charge of +1", "note": "It's rough in r²SCAN and PBEsol, for a reason that its own record gives.", "r²SCAN": -55.0, "HSE06": -55.0, "PBEsol": -56.0}, {"member": "a charge of −2", "r²SCAN": -67.0, "HSE06": -68.0, "PBEsol": -67.0}], "agreement": {"margin": 2.0, "all methods": {"on_each_member's_sign": {"agree": 2, "disagree": 0}, "on_each_pair's_order": {"agree": 1, "disagree": 0}}, "HSE06 against r²SCAN": {"on_each_member's_sign": {"agree": 2, "disagree": 0}, "on_each_pair's_order": {"agree": 1, "disagree": 0}, "mean_difference": -0.5, "mean_absolute_difference_as_percent_of_the_mean_size": 0.8, "mean_absolute_difference_in_changes_between_members_as_percent_of_their_mean_size": 8.3}, "PBEsol against r²SCAN": {"on_each_member's_sign": {"agree": 2, "disagree": 0}, "on_each_pair's_order": {"agree": 1, "disagree": 0}, "mean_difference": -0.5, "mean_absolute_difference_as_percent_of_the_mean_size": 0.8, "mean_absolute_difference_in_changes_between_members_as_percent_of_their_mean_size": 8.3}}}]}